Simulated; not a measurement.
{"formula": "C11H14O4", "space_group": "P2_1", "property": "orbital make-up of the electronic states", "method": {"name": "r²SCAN+rVV10, with Löwdin's projections of the states", "program": "our DFT code", "known_error": "In our tests on 61 crystals, our DFT code and VASP agreed within 0.05 eV on a centre and 1 point on a share nine times in ten, but another choice of orbitals often changes a share by 10 to 60% of itself, and typically moves a centre by 0.1 eV, or by 0.3 for an early metal's d and 0.7 for a metal's p."}, "notes": ["Our DFT code projects the states on free atoms' orbitals, made orthogonal by Löwdin's method, and our own script averages over energy, so counts and shares are approximate.", "A shell's centre is the mean energy of the middle 80% of its filled states, over all its element's atoms, and its marks are the means around their 10% and 90% points. Its count includes its share of the bonds, so a formally empty shell has one too.", "What a shell has below the lowest energy that is counted, as in the 2s bands of N, O and F, is left out, so its count can be short.", "Energies are from the valence-band top, and states are counted down to −12 eV. A shell may have gaps between its marks, so its centre is a mean and needn't be a level. Weight in a distant band can pull a mark far out, and the centre too.", "The shares of the highest filled and the lowest empty state are means over any states that are degenerate with them. Those within 0.3 eV can differ, since a flatter band nearby can outweigh that state.", "The rest of the states lies in shells that aren't named, such as most elements' outer s, or in no orbital, as between the atoms.", "The remaining notes are on the crystal's structure and ground state.", "In a crystal of molecules, the gap in r²SCAN+rVV10 was typically 35 to 45% narrower than by G₀W₀ in our tests."], "values": {"filled_shells": {"C 2p": {"electrons_per_atom": 2.8, "centre_eV": -4.65, "lower_mark_eV": -9.1, "upper_mark_eV": -0.7}, "H 1s": {"electrons_per_atom": 0.6, "centre_eV": -5.49, "lower_mark_eV": -9.8, "upper_mark_eV": -1.9}, "O 2p": {"electrons_per_atom": 4.7, "centre_eV": -3.87, "lower_mark_eV": -8.5, "upper_mark_eV": -0.8}}, "shares_within_0.3_eV_of_the_valence_band_top_percent": {"C 2p": 54, "O 2p": 35, "H 1s": 9, "the rest": 2}, "shares_within_0.3_eV_of_the_conduction_band_bottom_percent": {"C 2p": 88, "H 1s": 3, "the rest": 9}, "shares_of_the_highest_filled_state_percent": {"C 2p": 60, "O 2p": 29, "H 1s": 9, "the rest": 2}, "shares_of_the_lowest_empty_state_percent": {"C 2p": 88, "H 1s": 3, "the rest": 9}}, "structure": {"cell": {"a": 6.65, "b": 6.616, "c": 10.851, "beta": 99.56}, "sites": [["C", "2a", 0.0271, 0, 0.1777], ["C", "2a", 0.101, 0.1534, 0.0919], ["C", "2a", 0.1076, 0.5698, 0.3565], ["C", "2a", 0.1134, 0.6876, 0.4633], ["C", "2a", 0.2636, 0.4536, 0.1719], ["C", "2a", 0.2673, 0.5777, 0.2882], ["C", "2a", 0.2793, 0.813, 0.5031], ["C", "2a", 0.3268, 0.1352, 0.0827], ["C", "2a", 0.4225, 0.2841, 0.184], ["C", "2a", 0.4327, 0.7056, 0.3277], ["C", "2a", 0.4394, 0.8214, 0.4351], ["H", "2a", -0.022, 0.4737, 0.3237], ["H", "2a", -0.0126, 0.6813, 0.5153], ["H", "2a", 0.0107, 0.1377, -0.0012], ["H", "2a", 0.0645, 0.8484, 0.1488], ["H", "2a", 0.1027, 0.0221, 0.2743], ["H", "2a", 0.254, 0.4083, 0.8803], ["H", "2a", 0.2855, 0.9037, 0.5868], ["H", "2a", 0.2939, 0.5536, 0.0955], ["H", "2a", 0.2921, 0.746, 0.8297], ["H", "2a", 0.3626, 0.0772, 0.9113], ["H", "2a", 0.3838, -0.019, 0.1005], ["H", "2a", 0.4298, 0.2095, 0.2752], ["H", "2a", 0.4309, 0.4189, 0.5345], ["H", "2a", 0.4426, 0.2148, 0.7251], ["O", "2a", 0.072, 0.3555, 0.1365], ["O", "2a", 0.1875, 0.5152, 0.825], ["O", "2a", 0.3658, 0.1997, 0.9637], ["O", "2a", 0.3855, 0.8624, 0.8289]], "relaxed_in": "r²SCAN+rVV10", "starting_structure": "a measured one from the Crystallography Open Database"}, "ground_state": {"method": "r²SCAN+rVV10", "program": "our DFT code", "energy_above_hull_meV_per_atom": 192, "magnetic_order": "none"}, "notes_on_the_results": {"notes": ["The remaining notes are on the crystal's structure and ground state.", "Its volume ends 5% smaller than in the measured structure from which it began. The calculation leaves out thermal and zero-point expansion."]}, "run_times": {"this_property": ["Our DFT code, r²SCAN+rVV10 single point with density of states (58 atoms, 48 k-points, 486-point k-mesh for the density of states): 2.2 min on 16 vCPUs (AMD EPYC)."]}}